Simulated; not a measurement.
{"formula": "Ta2Rh3Pt4", "space_group": "C2/m", "property": "relaxed structure and formation energy", "method": {"name": "r²SCAN", "program": "dft", "known_error": "On alloys and other crystals with few anions or none in our tests, it missed measured formation enthalpies by 0.05 eV per atom and volumes by 1.5% on average. Its competing phases and elements may have used any of our builds. Put on one zero, their energies agreed within 0.13 meV per atom in nine of ten, but about one magnetic run in fifty ended in another state."}, "notes": ["A learned potential took the relaxation's first steps, and DFT finished it. No distortion of lower symmetry was looked for, except any that an order of spins or orbitals brings, so the crystal may be unstable against one.", "The values with spin–orbit coupling rest on a further run, with no atom moved. All the others leave it out.", "The hull is built from a list of measured and predicted phases of these elements, in the same method. Most of those were relaxed by a learned potential and then loosely by DFT, which in a few left the potential's cell as it was.", "In our tests the cohesive energies of 22 transition metals missed by 0.4 eV per atom on average, and a compound carries its elements' errors in proportion.", "The states at the Fermi level are averaged over about 0.1 eV.", "A label such as Rh1 counts that element's sites, in the structure's order.", "The formation energy is relative to bcc Ta, fcc Rh and fcc Pt.", "Our list of phases has no other structure of this formula, so none was compared."], "structure": {"cell": {"a": 8.859, "b": 3.92, "c": 8.288, "beta": 109.39}, "sites": [["Ta", "4i", 0.3318, 0, 0.7728], ["Rh", "2a", 0, 0, 0], ["Rh", "4i", 0.3317, 0, 0.4493], ["Pt", "4i", 0.0019, 0, 0.6685], ["Pt", "4i", 0.333, 0, 0.1083]], "relaxed_in": "r²SCAN", "before_relaxation": {"source": "a calculated one from the Alexandria database", "space_group": "C2/m", "cell": {"a": 8.92, "b": 3.952, "c": 8.36, "beta": 109.32}, "sites": [["Ta", "4i", 0.3317, 0, 0.7732], ["Rh", "2a", 0, 0, 0], ["Rh", "4i", 0.3321, 0, 0.4488], ["Pt", "4i", 0.0014, 0, 0.6686], ["Pt", "4i", 0.3331, 0, 0.1085]]}}, "values": {"formation_energy_eV_per_atom": -0.606, "energy_above_hull_meV_per_atom": 71, "cohesive_energy_eV_per_atom": 6.71, "band_gap_eV": 0.0, "states_at_fermi_level_per_eV_per_atom": 1.03, "unenhanced_sommerfeld_coefficient_mJ_per_K2_per_mol_of_atoms": 2.43, "density_g_per_cm3": 17.75, "volume_Å3_per_atom": 15.08, "magnetic_order": "none", "formation_energy_with_spin_orbit_eV_per_atom": -0.604, "band_gap_with_spin_orbit_eV": 0.0, "states_at_fermi_level_with_spin_orbit_per_eV_per_atom": 0.98, "dimensions_of_bonding": 3, "is_polar": false, "nearest_neighbours_Å": {"Ta–Rh": 2.68, "Pt–Pt": 2.73, "Rh–Pt": 2.75}, "neighbours": {"Ta": "5 Rh (1 at 2.68, 2 at 2.75 and 2 at 2.78 Å) and 7 Pt at 2.76 to 2.81 Å [cuboctahedron]", "Rh1": "8 Pt (2 at 2.75 and 6 at 2.78 Å) and 4 Ta at 2.78 Å [cuboctahedron]", "Rh2": "3 Ta (1 at 2.68 and 2 at 2.75 Å), 3 Rh (2 at 2.73 and 1 at 2.82 Å) and 6 Pt at 2.76 to 2.83 Å [cuboctahedron]", "Pt1": "6 Rh at 2.75 to 2.81 Å, 3 Pt (2 at 2.76 and 1 at 2.78 Å) and 3 Ta (1 at 2.76 and 2 at 2.78 Å) [cuboctahedron]", "Pt2": "4 Pt (2 at 2.73 and 2 at 2.76 Å), 4 Ta (1 at 2.78, 1 at 2.80 and 2 at 2.81 Å) and 4 Rh (3 at 2.78 and 1 at 2.83 Å) [cuboctahedron]"}, "shortest_distances_of_other_pairs_Å": {"Ta–Ta": 3.92}, "lowest_mixture_of_other_formulas": [{"formula": "TaRhPt2", "space_group": "Cmcm", "share_of_atoms": 0.444, "formation_energy_eV_per_atom": -0.75, "structure_is_from": "our own calculations"}, {"formula": "TaRh2Pt", "space_group": "P4/mmm", "share_of_atoms": 0.356, "formation_energy_eV_per_atom": -0.722, "structure_is_from": "OQMD"}, {"formula": "TaRh2Pt6", "space_group": "P4_2/mnm", "share_of_atoms": 0.2, "formation_energy_eV_per_atom": -0.434, "structure_is_from": "Alexandria"}], "energy_above_that_mixture_meV_per_atom": 71}, "notes_on_the_results": {"notes": ["No lower state came from starting with parallel or opposed spins."]}, "run_times": {"relaxation_and_ground_state": ["The learned potential PET-MAD, first guess at the structure, which DFT may not use (9 atoms): 12 s on 4 vCPUs (AMD EPYC).", "r²SCAN single point, 16 runs (9 atoms): from 6 s (240 k-points, light settings) to 20 s (240 k-points, spin-polarised, light settings) on 4 vCPUs (AMD EPYC), summing to 3.3 min.", "r²SCAN single point, 4 runs: from 15 s (9 atoms, 675 k-points) to 19 s (18 atoms, 120 k-points, spin-polarised, light settings) on 16 vCPUs, summing to 67 s.", "r²SCAN relaxation (9 atoms, 288 k-points, 6 steps): 17 s on 16 vCPUs (Intel Xeon).", "r²SCAN single point with band energies (9 atoms, 320 k-points, bands at 482 k-points): 24 s on 16 vCPUs (Intel Xeon).", "r²SCAN single point with density of states (9 atoms, 144 k-points, 1,152-point k-mesh for the density of states): 7 s on 16 vCPUs (AMD EPYC).", "r²SCAN+SOC single point with density of states (9 atoms, 144 k-points, 1,152-point k-mesh for the density of states): 48 s on 16 vCPUs (Intel Xeon).", "Together these used 58 vCPU-minutes."]}}